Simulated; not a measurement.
{"formula": "Sc3Nb2C4", "space_group": "C2/m", "property": "relaxed structure and formation energy", "method": {"name": "r²SCAN", "program": "dft", "known_error": "On alloys and other crystals with few anions or none in our tests, it missed measured formation enthalpies by 0.05 eV per atom and volumes by 1.5% on average. Its competing phases and elements may have used any of our builds. Put on one zero, their energies agreed within 0.13 meV per atom in nine of ten, but about one magnetic run in fifty ended in another state."}, "notes": ["A learned potential took the relaxation's first steps, and DFT finished it. No distortion of lower symmetry was looked for, except any that an order of spins or orbitals brings, so the crystal may be unstable against one.", "The hull is built from a list of measured and predicted phases of these elements, in the same method. Most of those were relaxed by a learned potential and then loosely by DFT, which in a few left the potential's cell as it was.", "In our tests the cohesive energies of 22 transition metals missed by 0.4 eV per atom on average, and a compound carries its elements' errors in proportion.", "The states at the Fermi level are averaged over about 0.1 eV.", "A label such as Sc1 counts that element's sites, in the structure's order.", "The formation energy is relative to hcp Sc (ferromagnetic in r²SCAN, unlike the real metal; the moments lower that metal by about 40 meV per Sc atom), bcc Nb and graphite.", "Our list of phases has no other structure of this formula, so none was compared."], "structure": {"cell": {"a": 10.812, "b": 3.289, "c": 8.018, "beta": 120.92}, "sites": [["Sc", "2a", 0, 0, 0], ["Sc", "4i", 0.1965, 0, 0.8039], ["Nb", "4i", 0.3915, 0, 0.62], ["C", "4i", 0.1995, 0, 0.3131], ["C", "4i", 0.4083, 0, 0.118]], "relaxed_in": "r²SCAN", "before_relaxation": {"source": "a calculated one from the Alexandria database", "space_group": "C2/m", "cell": {"a": 10.827, "b": 3.299, "c": 8.031, "beta": 120.79}, "sites": [["Sc", "2a", 0, 0, 0], ["Sc", "4i", 0.1971, 0, 0.8046], ["Nb", "4i", 0.3913, 0, 0.6191], ["C", "4i", 0.1998, 0, 0.312], ["C", "4i", 0.4077, 0, 0.117]]}}, "values": {"formation_energy_eV_per_atom": -0.656, "energy_above_hull_meV_per_atom": 83, "cohesive_energy_eV_per_atom": 6.81, "band_gap_eV": 0.0, "states_at_fermi_level_per_eV_per_atom": 0.38, "unenhanced_sommerfeld_coefficient_mJ_per_K2_per_mol_of_atoms": 0.89, "density_g_per_cm3": 5.01, "volume_Å3_per_atom": 13.59, "magnetic_order": "none", "dimensions_of_bonding": 3, "is_polar": false, "nearest_neighbours_Å": {"Nb–C": 2.1, "Sc–C": 2.26}, "neighbours": {"Sc1": "6 C (2 at 2.32 and 4 at 2.36 Å), 4 Nb at 3.11 Å and 8 Sc (2 at 3.23, 4 at 3.26 and 2 at 3.29 Å) [ScC₆ octahedron, angles 85 to 95°]", "Sc2": "5 C (2 at 2.26, 1 at 2.38 and 2 at 2.44 Å), 5 Nb (1 at 3.13, 2 at 3.28 and 2 at 3.44 Å) and 7 Sc at 3.19 to 3.29 Å", "Nb": "4 C (1 at 2.10, 2 at 2.12 and 1 at 2.26 Å), 7 Sc at 3.11 to 3.44 Å and 4 Nb (2 at 3.12 and 2 at 3.29 Å)", "C1": "3 Nb (2 at 2.12 and 1 at 2.26 Å) and 3 Sc (1 at 2.32 and 2 at 2.44 Å)", "C2": "1 Nb at 2.10 Å and 5 Sc (2 at 2.26, 2 at 2.36 and 1 at 2.38 Å)"}, "lowest_mixture_of_other_formulas": [{"formula": "Sc3Nb3C5", "space_group": "P1", "share_of_atoms": 0.407, "formation_energy_eV_per_atom": -0.761, "structure_is_from": "our own calculations"}, {"formula": "Sc4Nb2C5", "space_group": "P1", "share_of_atoms": 0.407, "formation_energy_eV_per_atom": -0.727, "structure_is_from": "our own calculations"}, {"formula": "Sc2NbC2", "space_group": "P-3m1", "share_of_atoms": 0.185, "formation_energy_eV_per_atom": -0.716, "structure_is_from": "our own calculations"}], "energy_above_that_mixture_meV_per_atom": 83}, "notes_on_the_results": {"notes": ["Through its 6 C, Sc1 shares edges with 8 Sc and 4 Nb, and corners with 4 Sc (Sc–C–Sc 174°) and 2 Nb. Through its 5 C, Sc2 shares edges with 7 Sc and 1 Nb, and corners with 2 Sc (Sc–C–Sc 174°) and 7 Nb. Through its 4 C, Nb shares edges with 3 Sc and 2 Nb, and corners with 8 Sc and 2 Nb (Nb–C–Nb 102°).", "No lower state came from starting with parallel or opposed spins."]}, "run_times": {"relaxation_and_ground_state": ["The learned potential PET-MAD, first guess at the structure, which DFT may not use (9 atoms): 19 s on 4 vCPUs (Intel Xeon).", "r²SCAN single point, 4 runs (9 atoms): from 15 s (288 k-points, light settings) to 21 s (108 k-points, spin-polarised) on 4 vCPUs (Intel Xeon), summing to 68 s.", "r²SCAN single point, 9 runs: from 5 s (9 atoms, 288 k-points, spin-polarised, light settings) to 18 s (18 atoms, 144 k-points, spin-polarised, light settings) on 16 vCPUs, summing to 90 s.", "r²SCAN relaxation (9 atoms, 300 k-points, 6 steps): 7 s on 16 vCPUs (AMD EPYC).", "r²SCAN single point with band energies (9 atoms, 400 k-points, bands at 482 k-points): 12 s on 16 vCPUs (Intel Xeon).", "Together these used 35 vCPU-minutes."]}}